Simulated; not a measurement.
{"formula": "Na2GeS3", "space_group": "P2_1/c", "property": "electric field gradients and quadrupole couplings", "method": {"name": "r²SCAN", "program": "dft", "known_error": "In our tests on 74 crystals, 83 quadrupole couplings of various elements lay typically 10% from the measured ones, and within 25% four times in five, though small ones can be far off."}, "notes": ["The gradients are for atoms at rest. Vzz is the tensor's principal value of largest size. A coupling is the size of eQVzz/h, for the isotope's tabulated quadrupole moment Q (Stone, IAEA, INDC(NDS)-0833, 2021). A site's number counts its element's sites in the structure's order.", "The remaining notes are on the crystal's structure and ground state.", "The gap in r²SCAN is typically 20 to 30% too narrow, by our tests."], "caution": "Some of these results are doubtful; see the notes after them.", "values": {"sites": {"Na1": {"Vzz_1e21_V_per_m2": 0.9, "asymmetry": 0.48, "Vzz_axis": "at 84° to its shortest bond (to S)", "isotope": "23Na", "quadrupole_coupling_size_MHz": 2.27, "highest_NQR_line_MHz": 1.18}, "Na2": {"Vzz_1e21_V_per_m2": -0.34, "asymmetry": 0.89, "Vzz_axis": "at 43° to its shortest bond (to S)", "isotope": "23Na", "quadrupole_coupling_size_MHz": 0.854, "highest_NQR_line_MHz": 0.481}, "Ge": {"Vzz_1e21_V_per_m2": 7.64, "asymmetry": 0.97, "isotope": "73Ge", "quadrupole_coupling_size_MHz": 36.2, "highest_NQR_line_MHz": 5.55}, "S1": {"Vzz_1e21_V_per_m2": 15.8, "asymmetry": 0.03, "isotope": "33S", "quadrupole_coupling_size_MHz": 26.5, "highest_NQR_line_MHz": 13.3}, "S2": {"Vzz_1e21_V_per_m2": 17.4, "asymmetry": 0.09, "isotope": "33S", "quadrupole_coupling_size_MHz": 29.1, "highest_NQR_line_MHz": 14.6}, "S3": {"Vzz_1e21_V_per_m2": -14.3, "asymmetry": 0.84, "isotope": "33S", "quadrupole_coupling_size_MHz": 24.0, "highest_NQR_line_MHz": 13.3}}}, "structure": {"cell": {"a": 6.878, "b": 15.345, "c": 5.821, "beta": 113.61}, "sites": [["Na", "4e", 0.0499, 0.1671, 0.0155], ["Na", "4e", 0.2804, 0.5312, 0.1645], ["Ge", "4e", 0.4503, 0.1708, 0.6468], ["S", "4e", 0.115, 0.1435, 0.5485], ["S", "4e", 0.326, 0.5671, 0.6717], ["S", "4e", 0.4805, 0.6925, 0.1996]], "relaxed_in": "r²SCAN", "starting_structure": "a calculated one from the Materials Project"}, "ground_state": {"method": "r²SCAN", "program": "dft", "energy_above_hull_meV_per_atom": 0, "magnetic_order": "none"}, "notes_on_the_results": {"notes": ["Where the asymmetry is near 1, Vzz's sign and axis say little.", "The remaining notes are on the crystal's structure and ground state.", "Learned potentials relaxed some other structures of this formula and put them higher, and DFT didn't calculate them, so one may still be lower."]}, "run_times": {"this_property": ["r²SCAN single point with electric field gradients (24 atoms, 84 k-points): 18 s on 16 vCPUs (AMD EPYC)."]}}